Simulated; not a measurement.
{"formula": "GaSe", "space_group": "P-6m2", "property": "point defect", "of": {"defect": "N on Se's site", "site": ["Se", "2i", "2/3", "1/3", 0.1478]}, "method": {"name": "r²SCAN+rVV10 supercell at one k-point, searched from several starting structures in PBEsol, corrected for its size, and set against HSE06's band edges", "program": "VASP 6.6.1, with our DFT code for the band edges and the permittivity, and pydefect 0.10.1 for the correction", "known_error": "Twenty-four acceptors' levels were 0.26 eV from measured ones on average, and mostly too deep; formation energies were 0.5 eV off for Schottky and Frenkel pairs, nearly all in halides, and a like calculation of neutral oxygen vacancies was 0.8 eV off."}, "notes": ["N₂ is taken as no richer than at 1000 K and 1 bar, and all else is at 0 K.", "The remaining notes are on the crystal's structure and ground state.", "The gap in r²SCAN+rVV10 is typically 20 to 30% too narrow, by our tests."], "caution": "Some of these results are doubtful; see the notes after them.", "values": {"host_band_gap_eV": 1.84, "stable_charges": [0, -1], "transition_levels": [{"charges": "0/-1", "above_valence_band_eV": 0.18, "below_conduction_band_eV": 1.66}], "formation_energy_with_fermi_level_at_valence_band_top_eV": {"+1": 2.96, "0": 2.2, "-1": 2.38}, "formation_energy_with_fermi_level_in_mid_gap_eV": 1.46, "growth_for_these_energies": {"favours_the_defect": "most", "chemical_potentials_from_elements_at_0_K_eV": {"N": -1.43, "Se": -1.35}, "in_equilibrium_with": ["solid GaN from the Materials Project"]}, "unpaired_electrons": {"0": 1, "-1": 0}, "capture_of_a_carrier": {"charge_before": 0, "captures": "electron", "zero_phonon_line_eV": 1.66, "relaxation_energy_eV": 0.17, "mean_phonon_energy_meV": 29, "huang_rhys_factor": 5.9, "classical_barrier_to_nonradiative_capture_eV": 3.24, "emission_peak_if_radiative_eV": 1.49, "emission_width_at_300_K_eV": 0.23}}, "structure": {"cell": {"a": 3.755, "c": 16.06}, "sites": [["Ga", "2g", 0, 0, 0.0757], ["Ga", "2h", "1/3", "2/3", 0.4243], ["Se", "2g", 0, 0, 0.3523], ["Se", "2i", "2/3", "1/3", 0.1478]], "relaxed_in": "r²SCAN+rVV10", "starting_structure": "a measured one from the Crystallography Open Database"}, "ground_state": {"method": "r²SCAN+rVV10", "program": "our DFT code", "energy_above_hull_meV_per_atom": 0, "magnetic_order": "none"}, "notes_on_the_results": {"notes": ["Charges from +1 to −1 were calculated, in a supercell of 56 atoms whose images lie 9.9 Å apart. There, at one mean-value k-point, away from Γ, VASP relaxed seven defect structures with PBEsol, and then, with r²SCAN+rVV10, the best at each charge that the defect held. A relaxation stops, often at its first step in the second functional, once it is predicted to gain under 4 meV more in the first or 8 meV in the second, and that gain is counted. One that runs out of steps may have up to 50 meV left. The size correction (after Kumagai and Oba) uses a static permittivity taken as 6.1 to 10.4 by axis. In our DFT code's perturbation theory with r²SCAN a polar vibration is too near zero in frequency to fix the permittivity, and that vibration is taken as real and very soft. Of two sites it is on the one that is lowest at a charge of −1, by 0.03 eV in PBEsol. Its other charges were started only there, and on another site its levels may differ.", "Aligned by the mean electrostatic potential, HSE06's valence-band top lies 0.18 eV below r²SCAN+rVV10's, and its conduction-band bottom 0.26 eV above r²SCAN+rVV10's, whose gap is 1.40 eV with the supercell's settings. Unless it is said below, a deep level stays put while those edges move, so its depth changes by that edge's shift.", "At a charge of −1, it has 3 Ga at 1.93 Å, where Se had 3 Ga at 2.46 Å, and lies 0.5 Å off the site. At a charge of 0, with one unpaired electron and 41% of the atoms' spin on one N, it has 3 Ga at 1.94 Å, where Se had 3 Ga at 2.46 Å, and lies 0.6 Å off the site.", "At a charge of 0 the defect can capture an electron from the conduction-band bottom, which frees 1.66 eV. The atoms then move, by 1.3 amu^½ Å in mass-weighted distance, and give 0.17 eV to phonons, so the emission peaks at 1.49 eV. Of that relaxation, 0.07 eV is the correction for the cell's size, mostly for the ions' polarisation beyond it. The motion and its forces are only those within the cell. By the forces that set off that motion, the phonons' mean energy is 29 meV, and so the Huang–Rhys factor is 5.9. That makes the band 0.17 eV wide at half its height in the cold, and 0.23 eV at 300 K. The two states' parabolas cross 3.2 eV up, which is the classical barrier to capture without light. Any error in HSE06's gap passes into these energies. Stiff modes rule the phonons' mean energy, so the Huang–Rhys factor is a lower bound. In our tests in GaN, this method's emission peaks were 0.15 to 0.9 eV too low.", "At a charge of +1, where it isn't stable, the last carriers may be the band's own, which only so small a cell holds near the defect. Only the nearest neighbours are listed, so longer bonds may be left out."]}, "run_times": {"this_property": ["Our DFT code, r²SCAN single point, 2 runs (8 atoms): 8 s (72 k-points) and 13 s (300 k-points) on 4 vCPUs (AMD EPYC).", "Our DFT code, r²SCAN single point with band energies, 3 runs (8 atoms): from 9 s (128 k-points, bands at 4 k-points) to 17 s (72 k-points, bands at 56 k-points) on 4 vCPUs (AMD EPYC), summing to 36 s.", "Our DFT code, HSE06 single point with band energies (8 atoms, 98 k-points, bands at 3 k-points): 63 s on 16 vCPUs (AMD EPYC).", "Our DFT code, r²SCAN DFPT Γ-point phonons, permittivity and Born charges with their ground state (8 atoms, 128 k-points, 432-point k-mesh for the density and further k-points of its own for the field's response): 59 s on 16 vCPUs (AMD EPYC).", "pydefect, finite-size charge corrections, 9 runs: 2 s each on 4 vCPUs, summing to 18 s.", "Its runs, timed or not, include those on the perfect crystal, and any on an element, but not those behind its hull of competing phases."]}}